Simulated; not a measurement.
{"formula": "SiS2", "space_group": "Ibam", "property": "relaxed structure and ground state", "method": {"name": "LDA", "program": "dft", "in_general": "The crystal is relaxed with density functional theory in a plane-wave PAW code, using LDA, the local density approximation, with spin. DFT starts from a learned potential's guess (PET-MAD or PET-OMat) where that lies near the starting structure, and from the starting structure too where the guess goes far. A few collinear magnetic orders are tried wherever a moment survives, and the relaxation keeps the starting symmetry unless such an order lowers it. All this is at 0 K, for perfectly ordered crystals, without zero-point energy, spin–orbit coupling, a Hubbard U or long-range dispersion forces.", "caveats": ["Its PAW files were made for PBE, and in tests two programs' LDA formation energies typically differed by 0.01 eV per atom, and by 0.02 in oxides."]}, "structure": {"cell": {"a": 5.749, "b": 8.648, "c": 5.507}, "sites": [["Si", "4a", 0, 0, 0.25], ["S", "8j", 0.2073, 0.1275, 0]], "relaxed_in": "LDA", "starting_structure": "a measured one from the Crystallography Open Database", "before_relaxation": {"space_group": "Ibam", "cell": {"a": 5.6, "b": 9.55, "c": 5.53}, "sites": [["Si", "4a", 0, 0, 0.25], ["S", "8j", 0.208, 0.119, 0]]}}, "values": {"volume_Å3_per_atom": 22.82, "density_g_per_cm3": 2.24, "formation_energy_eV_per_atom": -0.653, "band_gap_eV": 2.46, "least_direct_gap_eV": 2.58, "magnetic_order": "none"}, "measured": ["Measured at an unlisted temperature: a = 5.600 Å, b = 9.550 Å and c = 5.530 Å (Zintl and Loosen, Zeitschrift für Physikalische Chemie, 1935; COD 1010272). Cells that old were often given in kX units, and so may be 0.2% too short. The relaxed volume is 7.4% smaller. In the measured cell, the relaxed fractional coordinates put every atom within 0.09 Å of its measured place."], "notes_on_the_results": {"notes": ["Relaxed SiS₂: space group Ibam, 6 atoms in the primitive cell, 22.82 Å³ per atom, 2.24 g/cm³", "Neighbours: Si has 4 S at 2.13 Å [SiS₄ tetrahedron, angles 99 to 118°]. S has 2 Si at 2.13 Å (81° apart). The shortest Si–Si distance is 2.75 Å.", "The strongest bonds, judged by their lengths, form chains, and the shortest contact between those is S–S at 3.51 Å.", "Formation energy: −0.653 eV per atom, from Si (space group Fd-3m) and orthorhombic S₈ (space group Fddd).", "Magnetism: no moments survive from a start with parallel spins.", "Band gap (LDA): 2.46 eV, indirect, from a point near k = (0.6, 0, 0) to the zone-boundary point k = (0, 1, 0). The least direct gap is 2.58 eV, at the zone-boundary point k = (0, 1, 0). Here k is in the reciprocal axes of the conventional cell."]}, "run_times": {"this_calculation": ["LDA single point (6 atoms, 72 k-points, spin-polarised): 3 s on 4 vCPUs (AMD EPYC).", "LDA relaxation, 3 runs (6 atoms): from 3 s (72 k-points, 2 steps) to 7 s (300 k-points, 5 steps) on 4 vCPUs (AMD EPYC), summing to 16 s.", "LDA single point with band energies, 2 runs (6 atoms, 72 k-points): 4 s (bands at 73 k-points) and 4 s (bands at 20 k-points) on 4 vCPUs (AMD EPYC).", "Together these used 1.8 vCPU-minutes."]}}